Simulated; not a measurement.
{"series": "Monolayers with Cr on the site of a cation beside O on the site of an anion", "what_changes": "the host", "about": "These values are gathered from the members' own records, and the series may have further members that aren't given here. A pair of members is compared in the methods that have both. The methods disagree on it if two put it in opposite orders, each by more than any stated margin, and it's otherwise too close to tell if one is within that margin. Signs are counted likewise. A percentage is null where the mean size is within the margin. Agreement between methods doesn't show that they're right.", "quantities": [{"quantity": "the neutral defect's formation energy, with every element from its own phase, in eV", "methods_and_checks": ["Plane-wave DFT, of single defects or pairs in free-standing monolayers, in cells of 72 to 252 sites at Γ, with no spin–orbit coupling. Each charge's lowest shape and spin was searched for, and charged cells are corrected to a lone defect. HSE06, r²SCAN+rVV10 and rev-vdW-DF2 are relaxed on their own lattices. The screened hybrid, whose exact exchange follows the sheet's screening, is a single point on HSE06's structure. X_Y is X on a site of Y, v a vacancy, ad an adatom and i an interstitial. The levels missed their lab check, by about 15% of the gap against 12 that were measured on substrates, and ordered those no better than chance. HSE06's type of doping was right in 24 of 26 cases. No formation energy was checked against a measurement."], "members": [{"member": "Cr_Mo–O_S in MoS₂", "note": "Its reservoir is a metal that HSE06 suits poorly.", "HSE06": 0.82, "r²SCAN+rVV10": -0.16, "rev-vdW-DF2": -0.53}, {"member": "Cr_W–O_Se in WSe₂", "note": "Its reservoir is a metal that HSE06 suits poorly.", "HSE06": -0.15, "r²SCAN+rVV10": -1.08, "rev-vdW-DF2": -1.37}, {"member": "Cr_Mo–O_Se in MoSe₂", "note": "Its reservoir is a metal that HSE06 suits poorly.", "HSE06": 0.34, "r²SCAN+rVV10": -0.52, "rev-vdW-DF2": -0.86}, {"member": "Cr_Mo–O_Te in MoTe₂", "note": "Its reservoir is a metal that HSE06 suits poorly.", "HSE06": -0.54, "r²SCAN+rVV10": -1.19, "rev-vdW-DF2": -1.25}, {"member": "Cr_Hf–O_S in HfS₂", "note": "Its reservoir is a metal that HSE06 suits poorly. A carrier spreads over the cell, so this value depends on the cell's size. In r²SCAN+rVV10 it moves by +0.17 eV from Γ to the zone's boundary.", "HSE06": 1.91, "r²SCAN+rVV10": 1.46, "rev-vdW-DF2": 1.48}], "agreement": {"margin": 0.1, "all methods": {"on_each_member's_sign": {"agree": 3, "disagree": 2}, "on_each_pair's_order": {"agree": 9, "disagree": 1}}, "r²SCAN+rVV10 against HSE06": {"on_each_member's_sign": {"agree": 3, "disagree": 2}, "on_each_pair's_order": {"agree": 10, "disagree": 0}, "mean_difference": -0.774, "mean_absolute_difference_as_percent_of_the_mean_size": 102.9, "mean_absolute_difference_in_changes_between_members_as_percent_of_their_mean_size": 22.8}, "rev-vdW-DF2 against HSE06": {"on_each_member's_sign": {"agree": 3, "disagree": 2}, "on_each_pair's_order": {"agree": 9, "disagree": 1}, "mean_difference": -0.982, "mean_absolute_difference_as_percent_of_the_mean_size": 130.6, "mean_absolute_difference_in_changes_between_members_as_percent_of_their_mean_size": 40.0}}}, {"quantity": "the (+1/0) level, in eV above the middle of each method's own gap", "methods_and_checks": ["Plane-wave DFT, of single defects or pairs in free-standing monolayers, in cells of 72 to 252 sites at Γ, with no spin–orbit coupling. Each charge's lowest shape and spin was searched for, and charged cells are corrected to a lone defect. HSE06, r²SCAN+rVV10 and rev-vdW-DF2 are relaxed on their own lattices. The screened hybrid, whose exact exchange follows the sheet's screening, is a single point on HSE06's structure. X_Y is X on a site of Y, v a vacancy, ad an adatom and i an interstitial. The levels missed their lab check, by about 15% of the gap against 12 that were measured on substrates, and ordered those no better than chance. HSE06's type of doping was right in 24 of 26 cases. No formation energy was checked against a measurement."], "members": [{"member": "Cr_Mo–O_S in MoS₂", "note": "HSE06's gap is 2.22 eV.", "HSE06": -1.19, "screened hybrid": -1.17, "r²SCAN+rVV10": -1.09}, {"member": "Cr_W–O_Se in WSe₂", "note": "HSE06's gap is 2.08 eV.", "HSE06": -1.23, "screened hybrid": -1.23}, {"member": "Cr_Mo–O_Se in MoSe₂", "note": "HSE06's gap is 1.98 eV.", "HSE06": -1.12, "screened hybrid": -1.09, "r²SCAN+rVV10": -1.03}, {"member": "Cr_Mo–O_Te in MoTe₂", "note": "No such level was found in or near the gap."}, {"member": "Cr_Hf–O_S in HfS₂", "note": "HSE06's gap is 2.18 eV. A carrier spreads over the cell at one of the two charges, so this value depends on the cell's size. In r²SCAN+rVV10 it moves by +0.05 eV from Γ to the zone's boundary. At the charge +1 the carrier is lower when spread over the cell in r²SCAN+rVV10, where a higher state that holds it is counted. In HSE06 the charge 0 is never the lowest (negative U).", "HSE06": -0.73, "screened hybrid": -0.9, "r²SCAN+rVV10": -1.25, "rev-vdW-DF2": -1.28}], "agreement": {"margin": 0.1, "all methods": {"on_each_member's_sign": {"agree": 4, "disagree": 0}, "on_each_pair's_order": {"agree": 2, "disagree": 2, "too_close_to_tell": 2}}, "screened hybrid against HSE06": {"on_each_member's_sign": {"agree": 4, "disagree": 0}, "on_each_pair's_order": {"agree": 4, "disagree": 0, "too_close_to_tell": 2}, "mean_difference": -0.03, "mean_absolute_difference_as_percent_of_the_mean_size": 5.2, "mean_absolute_difference_in_changes_between_members_as_percent_of_their_mean_size": 39.5}, "r²SCAN+rVV10 against HSE06": {"on_each_member's_sign": {"agree": 3, "disagree": 0}, "on_each_pair's_order": {"agree": 0, "disagree": 2, "too_close_to_tell": 1}, "mean_difference": -0.11, "mean_absolute_difference_as_percent_of_the_mean_size": 23.4, "mean_absolute_difference_in_changes_between_members_as_percent_of_their_mean_size": 134.8}}}, {"quantity": "the (0/-1) level, in eV above the middle of each method's own gap", "methods_and_checks": ["Plane-wave DFT, of single defects or pairs in free-standing monolayers, in cells of 72 to 252 sites at Γ, with no spin–orbit coupling. Each charge's lowest shape and spin was searched for, and charged cells are corrected to a lone defect. HSE06, r²SCAN+rVV10 and rev-vdW-DF2 are relaxed on their own lattices. The screened hybrid, whose exact exchange follows the sheet's screening, is a single point on HSE06's structure. X_Y is X on a site of Y, v a vacancy, ad an adatom and i an interstitial. The levels missed their lab check, by about 15% of the gap against 12 that were measured on substrates, and ordered those no better than chance. HSE06's type of doping was right in 24 of 26 cases. No formation energy was checked against a measurement."], "members": [{"member": "Cr_Mo–O_S in MoS₂", "note": "HSE06's gap is 2.22 eV.", "HSE06": 0.51, "screened hybrid": 0.62, "r²SCAN+rVV10": 0.64, "rev-vdW-DF2": 0.89}, {"member": "Cr_W–O_Se in WSe₂", "note": "HSE06's gap is 2.08 eV.", "HSE06": 0.26, "screened hybrid": 0.32, "r²SCAN+rVV10": 0.36, "rev-vdW-DF2": 0.59}, {"member": "Cr_Mo–O_Se in MoSe₂", "note": "HSE06's gap is 1.98 eV.", "HSE06": 0.33, "screened hybrid": 0.4, "r²SCAN+rVV10": 0.42, "rev-vdW-DF2": 0.64}, {"member": "Cr_Mo–O_Te in MoTe₂", "note": "HSE06's gap is 1.57 eV.", "HSE06": 0.13, "screened hybrid": 0.22, "r²SCAN+rVV10": 0.21, "rev-vdW-DF2": 0.3}, {"member": "Cr_Hf–O_S in HfS₂", "note": "HSE06's gap is 2.18 eV. A carrier spreads over the cell, so this is a shallow, band-like level whose depth is mostly set by the cell's size, above all in the screened hybrid. In r²SCAN+rVV10 it moves by -0.13 eV from Γ to the zone's boundary. In HSE06 the charge 0 is never the lowest (negative U).", "HSE06": -0.85, "screened hybrid": -0.87, "r²SCAN+rVV10": -0.61, "rev-vdW-DF2": -0.4}], "agreement": {"margin": 0.1, "all methods": {"on_each_member's_sign": {"agree": 5, "disagree": 0}, "on_each_pair's_order": {"agree": 8, "disagree": 0, "too_close_to_tell": 2}}, "screened hybrid against HSE06": {"on_each_member's_sign": {"agree": 5, "disagree": 0}, "on_each_pair's_order": {"agree": 8, "disagree": 0, "too_close_to_tell": 2}, "mean_difference": 0.062, "mean_absolute_difference_as_percent_of_the_mean_size": 16.8, "mean_absolute_difference_in_changes_between_members_as_percent_of_their_mean_size": 9.9}, "r²SCAN+rVV10 against HSE06": {"on_each_member's_sign": {"agree": 5, "disagree": 0}, "on_each_pair's_order": {"agree": 9, "disagree": 0, "too_close_to_tell": 1}, "mean_difference": 0.128, "mean_absolute_difference_as_percent_of_the_mean_size": 30.8, "mean_absolute_difference_in_changes_between_members_as_percent_of_their_mean_size": 12.3}, "rev-vdW-DF2 against HSE06": {"on_each_member's_sign": {"agree": 5, "disagree": 0}, "on_each_pair's_order": {"agree": 9, "disagree": 0, "too_close_to_tell": 1}, "mean_difference": 0.328, "mean_absolute_difference_as_percent_of_the_mean_size": 78.8, "mean_absolute_difference_in_changes_between_members_as_percent_of_their_mean_size": 21.6}}}]}